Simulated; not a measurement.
{"formula": "Rb2BiPuS4", "space_group": "P2/m", "property": "band gap", "method": {"name": "HSE06, without phonons or spin–orbit coupling", "program": "dft", "known_error": "We have no test on such magnets, and in our tests on four magnetic dioxides of actinides HSE06 missed the measured gap by 0.3 eV on average."}, "notes": ["Whether the gap is direct is judged in the zone of the magnetic cell, which is twice as large as the crystal's primitive cell and folds its bands.", "Spin–orbit coupling, which is left out, may narrow this gap.", "In our tests on 266 insulators with bismuth, it took 0.45 eV off the gap in the median, and up to 1.7.", "HSE06 with spin–orbit coupling isn't set up here for magnets.", "The remaining notes are on the crystal's structure and ground state.", "A partly filled 5f shell has several states in r²SCAN, and a calculation can end in one that is up to 0.1 eV per atom above the lowest, with another gap and another ranking of the magnetic orders.", "r²SCAN puts the filled 5f levels of plutonium too high and the empty ones too low, so the real gap may be much wider than r²SCAN's.", "The ground state's two gaps alone don't show whether spin–orbit coupling has inverted the bands.", "r²SCAN+rVV10 can choose the wrong magnetic order, or give one to a crystal that really has none."], "caution": "The crystal's structure or ground state is in some doubt; see the notes after the results.", "values": {"band_gap_eV": 2.34, "gap_type": "indirect", "least_direct_gap_eV": 2.53, "band_gap_with_spin_orbit_eV": null}, "structure": {"cell": {"a": 7.19, "b": 4.166, "c": 7.957, "beta": 107.49}, "sites": [["Rb", "1a", 0, 0, 0], ["Rb", "1e", 0.5, 0.5, 0], ["Bi", "1f", 0, 0.5, 0.5], ["Pu", "1g", 0.5, 0, 0.5], ["S", "2m", 0.2366, 0, 0.7004], ["S", "2n", 0.2709, 0.5, 0.3023]], "relaxed_in": "r²SCAN+rVV10", "starting_structure": "a calculated one from the Alexandria database"}, "ground_state": {"method": "r²SCAN+rVV10", "program": "dft", "energy_above_hull_meV_per_atom": 0, "band_gap_eV": 1.07, "band_gap_with_spin_orbit_eV": 0.47, "magnetic_order": "antiferromagnetic"}, "notes_on_the_results": {"notes": ["The remaining notes are on the crystal's structure and ground state.", "The ground state's moments on plutonium are the spins alone, without the orbital moments that spin–orbit coupling brings. The real moments on plutonium, and their order, may be quite different, or they may vanish.", "A run with spin–orbit coupling can settle in several states, so it was started both afresh and from the saved density of a run without the coupling. The start from the density gives the values with the coupling, since it ended 26 meV per Pu atom below the fresh start, which had a gap of 0.51 eV. These starts can't rule out a still lower state. Each run that read the density was on the DFT code, and its time includes a repeat of the run that saved it."]}, "run_times": {"this_property": ["HSE06 single point with band energies (16 atoms, 3×3×3 k-mesh, bands at 7 k-points, spin-polarised): 13 min on 16 vCPUs (Intel Xeon).", "HSE06 single point with band energies (16 atoms, 3×3×3 k-mesh, bands at 7 k-points, spin-polarised): 6.3 min on 32 vCPUs (Intel Xeon).", "PBEsol+U single point, 2 runs (16 atoms, 6 k-points, spin-polarised): 19 to 28 s each on 4 vCPUs (Intel Xeon).", "PBEsol+U search for the lowest filling of the orbitals (16 atoms, 6 k-points, spin-polarised, light settings): 93 s on 4 vCPUs (Intel Xeon).", "Together these used 6.9 vCPU-hours."]}}